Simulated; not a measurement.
{"material": "amorphous SiO₂/largely crystalline HfO₂ with an oxide layer of 75% Ag and 25% Ti", "family": "dipole layers between amorphous silica and largely crystalline hafnia", "design": {"dopant": "Ag", "codopant": "Ti", "share": 25}, "added_cations_1e14_per_cm2": {"Ag": 5.44, "Ti": 1.81}, "method": "Learned potentials made this structure. NEP89 quenched the two films, and PET-MAD relaxed them, and then, with every mass set to 25 u, melted the middle of the stack at 5000 K, held it at 3200 K for 4.5 ps, cooled it to 1400 K in 9 ps and then to 100 K, and relaxed it. r²SCAN at 500 eV (PAW, Γ point, dipole correction) then relaxed it for up to 12 steps, towards 0.12 eV/Å. Atoms tagged 0 stayed where the potentials put them, and those tagged 2 moved as one body. The undoped stacks' and crystalline oxides' values were calculated beforehand in the DFT code, with the same PAW files. A threshold shift is the vacuum step of a blank, which is the same stack with a layer of HfO₂, less this stack's.", "check_against_measurements": "This method missed its check: for six elements, differences between mean shifts were 0.32 V off, where 0.25 was allowed and predicting no change gives 0.44. That supports a large change's direction, and not its size. The other quantities are unchecked. No measured shift was compared for Ag. Measured with Ti alone, in other stacks: about +0.25 V for 1 nm of its oxide (Maeng et al., Applied Physics Letters 96, 082905, 2010).", "limits": "There is no silicon channel, gate metal or fixed charge, and the layer was put at the interface by hand. The potentials have no explicit long-range electrostatics. PET-MAD's energies favour large dipoles more than r²SCAN's do, so it probably exaggerates differences between layers. The slab's free faces can set its gap. The melt's height is fixed by an assumed volume for each oxide, which the added thickness mostly repeats.", "note": "This is one small glass. Its step scatters from glass to glass by 0.6 to 1.2 V, depending on the layer, so only the mean of many is a prediction. A state's shares are as the DFT code divides it among the atoms, and another division would give other shares.", "zero_of_the_shifts": "The blank only adds HfO₂ to HfO₂, which should shift nothing, yet its vacuum step lies 0.26 ± 0.05 V from that of the stack with no layer, for an unknown cause. So the zero of these shifts is unsure by about that much, and those from the blank were mostly more negative than the measured ones.", "threshold_shift_of_all_cells_V": {"mean": -0.882, "standard_error": 0.079, "cells": 122, "mean_from_the_stack_with_no_layer": -0.603}, "r2SCAN": {"vacuum_step_hafnia_less_silica_eV": -1.304, "slab_gap_eV": 2.195, "highest_filled_state_shares": {"O": 0.42, "Si": 0.02, "Hf": 0.01, "Ag": 0.55, "Ti": 0.01}, "lowest_empty_state_shares": {"O": 0.36, "Si": 0.02, "Hf": 0.03, "Ag": 0.55, "Ti": 0.04}, "threshold_shift_V": -0.554, "largest_force_left_eV_per_angstrom": 0.047, "dopants": {"Ag": {"effective_coordination_number": 3.12, "oxygen_bond_angstrom": 2.311, "share_of_its_oxygens_on_Si": 0.21, "share_of_its_oxygens_on_Hf": 0.71}, "Ti": {"effective_coordination_number": 3.9, "oxygen_bond_angstrom": 1.835, "share_of_its_oxygens_on_Si": 0.5, "share_of_its_oxygens_on_Hf": 0.38}}, "Si_O_Si_bridges": 45, "oxygens_on_one_Si": 6, "O_O_bonds": 0}, "structure_from_the_learned_potentials": {"cell_angstrom": [10.5, 10.5, 29.0], "elements": "O O Si O Si O O O O O Si Si O O O O O O O Si O O Si O O O O O Si O O O O Si O Si O Si O O Si O O O Si O O O Si O Si Si Si Si Si O O O O O O O O O Si Si Si Si O Si O Si Hf O O O Hf Hf O O O O O O Hf Hf O O O O O O O O O O O O O O O Hf Hf O O Hf Hf O O Hf Hf O O O Hf O O Hf Hf Hf O Hf O O O O O Hf O O Hf Hf O Hf O O O O Hf Hf O O Hf Hf Ag Ag Ag Ti Ag O O O O Ag O O Ag Ti O", "tags": "000100110111100000111011001101010000010101100100101111111100111110000000112212212121222121111221222222112111122221221122112121122211211112121112111111111111111", "positions_angstrom": [[3.497, 2.172, 6.493], [4.709, 10.22, 8.82], [0.591, 2.062, 8.855], [7.32, 2.497, 9.507], [2.102, 1.363, 6.503], [1.678, 7.81, 5.395], [0.884, 1.771, 10.407], [2.164, 2.087, 12.82], [9.574, 1.588, 8.511], [8.686, 0.589, 10.729], [7.122, 4.034, 9.91], [9.726, 4.874, 11.581], [6.091, 4.252, 11.127], [1.025, 2.388, 5.838], [9.637, 4.157, 6.586], [4.038, 8.484, 6.047], [7.383, 0.137, 8.462], [5.687, 0.768, 6.653], [5.405, 5.762, 13.228], [4.878, 5.052, 11.829], [10.205, 6.214, 10.755], [10.448, 8.305, 9.128], [4.725, 1.032, 9.831], [8.553, 4.407, 10.556], [1.365, 6.654, 7.776], [8.922, 6.267, 8.207], [8.252, 7.833, 10.496], [2.336, 7.813, 10.068], [2.509, 8.99, 6.153], [9.154, 9.447, 12.594], [2.26, 10.498, 5.628], [3.598, 1.619, 10.83], [4.19, 7.248, 8.424], [8.236, 1.189, 9.33], [9.948, 6.637, 5.86], [6.011, 10.142, 7.794], [7.526, 5.428, 6.166], [3.937, 7.444, 10.008], [5.747, 3.474, 6.568], [4.71, 8.578, 10.797], [4.978, 2.168, 7.107], [9.219, 4.827, 13.145], [0.481, 3.861, 11.715], [4.911, 2.234, 8.751], [9.001, 5.64, 6.715], [6.701, 9.034, 12.356], [5.216, 6.1, 6.528], [1.629, 1.094, 8.052], [0.814, 2.292, 11.93], [0.963, 3.523, 8.215], [5.325, 9.656, 11.853], [9.414, 7.103, 9.59], [6.484, 2.091, 13.884], [3.681, 2.393, 12.274], [8.084, 8.28, 12.088], [4.239, 6.079, 10.774], [3.687, 4.003, 12.087], [4.311, 9.885, 13.061], [6.573, 4.87, 8.621], [2.074, 9.091, 7.706], [5.774, 0.464, 10.945], [6.358, 1.431, 15.338], [10.165, 1.453, 12.732], [3.486, 4.362, 15.002], [8.862, 0.542, 12.321], [6.244, 4.941, 7.014], [4.938, 7.596, 7.056], [1.471, 7.997, 8.701], [6.199, 8.6, 7.328], [1.042, 6.544, 6.177], [1.518, 5.007, 5.893], [0.704, 3.779, 6.613], [9.852, 9.251, 19.351], [9.495, 7.499, 18.187], [6.28, 6.516, 21.79], [9.78, 3.993, 21.6], [6.368, 3.558, 19.489], [8.029, 5.401, 22.082], [8.025, 9.28, 23.536], [7.604, 1.234, 13.045], [6.279, 3.992, 21.598], [7.989, 9.896, 19.848], [2.779, 6.516, 21.791], [5.655, 9.999, 17.659], [4.529, 5.402, 22.082], [1.028, 0.153, 22.068], [8.032, 6.841, 23.602], [8.006, 5.16, 19.894], [9.778, 1.273, 21.782], [8.007, 7.003, 13.049], [6.991, 3.646, 14.025], [7.9, 5.79, 15.712], [2.964, 2.343, 17.702], [4.526, 9.281, 23.539], [4.529, 6.84, 23.605], [3.127, 4.831, 17.924], [6.276, 9.244, 21.586], [4.527, 4.027, 23.551], [9.779, 6.519, 21.78], [4.527, 1.585, 23.596], [9.779, 9.247, 21.584], [6.28, 7.991, 23.172], [4.615, 6.364, 18.294], [4.468, 10.403, 19.926], [2.779, 9.242, 21.586], [7.991, 6.026, 17.803], [9.682, 3.732, 19.573], [1.085, 5.156, 19.885], [4.498, 2.535, 19.824], [1.028, 5.401, 22.081], [9.779, 7.989, 23.167], [1.03, 4.027, 23.553], [1.028, 1.585, 23.598], [4.519, 5.115, 19.97], [2.779, 7.99, 23.173], [2.778, 1.268, 21.78], [9.941, 0.045, 17.786], [4.534, 1.1, 18.268], [9.779, 2.735, 23.18], [6.278, 2.734, 23.178], [1.066, 10.47, 19.861], [1.121, 1.132, 17.928], [8.027, 4.027, 23.554], [0.756, 2.395, 16.32], [2.777, 3.992, 21.597], [2.689, 10.238, 17.776], [0.949, 7.956, 19.688], [4.527, 0.152, 22.066], [1.024, 6.84, 23.602], [6.278, 1.268, 21.784], [0.813, 6.385, 18.269], [2.874, 3.682, 19.536], [8.028, 1.585, 23.6], [2.711, 8.927, 19.449], [8.149, 2.559, 19.545], [2.686, 7.368, 18.022], [6.24, 4.888, 17.941], [1.027, 9.28, 23.538], [2.141, 3.924, 16.364], [8.028, 0.155, 22.067], [6.128, 2.198, 17.958], [4.859, 6.583, 16.235], [6.15, 9.095, 19.373], [2.778, 2.734, 23.176], [2.441, 8.627, 12.627], [5.162, 9.993, 15.194], [9.924, 3.338, 14.812], [7.616, 5.451, 13.988], [5.509, 3.582, 16.119], [1.12, 5.559, 16.434], [5.001, 2.072, 13.148], [6.617, 7.401, 18.408], [9.682, 4.867, 17.948], [2.832, 8.713, 16.024], [4.48, 7.88, 19.677], [2.898, 7.289, 14.344], [7.938, 1.009, 17.115], [4.124, 6.09, 14.701], [0.943, 2.648, 19.27]]}, "structure_after_r2SCAN": {"cell_angstrom": [10.5, 10.5, 29.0], "elements": "O O Si O Si O O O O O Si Si O O O O O O O Si O O Si O O O O O Si O O O O Si O Si O Si O O Si O O O Si O O O Si O Si Si Si Si Si O O O O O O O O O Si Si Si Si O Si O Si Hf O O O Hf Hf O O O O O O Hf Hf O O O O O O O O O O O O O O O Hf Hf O O Hf Hf O O Hf Hf O O O Hf O O Hf Hf Hf O Hf O O O O O Hf O O Hf Hf O Hf O O O O Hf Hf O O Hf Hf Ag Ag Ag Ti Ag O O O O Ag O O Ag Ti O", "tags": "000100110111100000111011001101010000010101100100101111111100111110000000112212212121222121111221222222112111122221221122112121122211211112121112111111111111111", "positions_angstrom": [[3.497, 2.172, 6.493], [4.709, 10.22, 8.82], [0.591, 2.062, 8.855], [7.273, 2.457, 9.512], [2.102, 1.363, 6.503], [1.678, 7.81, 5.395], [0.852, 1.845, 10.414], [2.131, 2.077, 12.792], [9.574, 1.588, 8.511], [8.706, 0.537, 10.695], [7.183, 4.012, 9.861], [9.663, 4.855, 11.524], [6.229, 4.309, 11.134], [1.025, 2.388, 5.838], [9.637, 4.157, 6.586], [4.038, 8.484, 6.047], [7.383, 0.137, 8.462], [5.687, 0.768, 6.653], [5.254, 5.6, 13.139], [4.858, 4.967, 11.67], [10.147, 6.228, 10.759], [10.448, 8.305, 9.128], [4.695, 1.018, 9.803], [8.686, 4.304, 10.34], [1.365, 6.654, 7.776], [8.922, 6.267, 8.207], [8.207, 7.86, 10.45], [2.335, 7.819, 10.063], [2.509, 8.99, 6.153], [9.126, 9.404, 12.576], [2.26, 10.498, 5.628], [3.481, 1.475, 10.753], [4.19, 7.248, 8.424], [8.236, 1.189, 9.33], [9.948, 6.637, 5.86], [6.011, 10.142, 7.794], [7.526, 5.428, 6.166], [3.923, 7.442, 9.994], [5.747, 3.474, 6.568], [4.733, 8.548, 10.777], [4.978, 2.168, 7.107], [8.902, 4.79, 12.942], [0.435, 3.892, 11.831], [4.911, 2.234, 8.751], [9.001, 5.64, 6.715], [6.666, 9.112, 12.342], [5.216, 6.1, 6.528], [1.629, 1.094, 8.052], [0.752, 2.313, 11.951], [0.963, 3.523, 8.215], [5.28, 9.666, 11.811], [9.393, 7.121, 9.58], [6.395, 1.963, 13.764], [3.605, 2.328, 12.143], [8.01, 8.295, 12.042], [4.26, 6.046, 10.673], [3.664, 3.903, 11.775], [4.203, 9.905, 12.964], [6.573, 4.87, 8.621], [2.074, 9.091, 7.706], [5.738, 0.485, 10.928], [6.128, 1.162, 15.107], [10.161, 1.387, 12.711], [2.979, 4.215, 14.667], [8.861, 0.501, 12.287], [6.244, 4.941, 7.014], [4.938, 7.596, 7.056], [1.471, 7.997, 8.701], [6.199, 8.6, 7.328], [1.042, 6.544, 6.177], [1.518, 5.007, 5.893], [0.704, 3.779, 6.613], [9.192, 9.057, 18.973], [8.829, 7.324, 17.847], [5.593, 6.321, 21.394], [9.093, 3.798, 21.204], [5.662, 3.4, 19.086], [7.342, 5.206, 21.686], [7.338, 9.085, 23.14], [7.585, 1.231, 12.931], [5.592, 3.797, 21.202], [7.32, 9.74, 19.45], [2.092, 6.32, 21.395], [4.964, 9.833, 17.287], [3.842, 5.207, 21.686], [0.341, -0.042, 21.672], [7.345, 6.646, 23.206], [7.339, 4.976, 19.519], [9.091, 1.078, 21.386], [7.813, 7.006, 12.955], [6.873, 3.501, 14.082], [7.401, 5.817, 15.465], [2.287, 2.212, 17.34], [3.84, 9.086, 23.144], [3.842, 6.645, 23.209], [2.419, 4.7, 17.545], [5.589, 9.049, 21.19], [3.84, 3.832, 23.155], [9.092, 6.324, 21.384], [3.84, 1.39, 23.2], [9.092, 9.052, 21.188], [5.593, 7.796, 22.776], [3.943, 6.214, 17.929], [3.8, 10.23, 19.549], [2.092, 9.047, 21.19], [7.328, 5.889, 17.502], [9.006, 3.543, 19.179], [0.412, 4.977, 19.489], [3.807, 2.362, 19.457], [0.341, 5.206, 21.685], [9.092, 7.794, 22.771], [0.343, 3.832, 23.157], [0.341, 1.39, 23.203], [3.84, 4.928, 19.576], [2.092, 7.795, 22.777], [2.091, 1.073, 21.384], [9.362, -0.207, 17.385], [3.832, 0.948, 17.904], [9.092, 2.54, 22.784], [5.592, 2.539, 22.782], [0.395, 10.281, 19.487], [0.474, 0.962, 17.556], [7.34, 3.832, 23.158], [0.137, 2.257, 15.98], [2.09, 3.796, 21.201], [2.042, 10.109, 17.411], [0.294, 7.766, 19.295], [3.84, -0.043, 21.67], [0.337, 6.645, 23.206], [5.591, 1.073, 21.388], [0.155, 6.21, 17.867], [2.179, 3.512, 19.144], [7.341, 1.39, 23.204], [2.034, 8.766, 19.048], [7.457, 2.391, 19.111], [2.013, 7.241, 17.597], [5.567, 4.748, 17.558], [0.34, 9.085, 23.142], [1.519, 3.797, 15.943], [7.342, -0.04, 21.671], [5.4, 2.064, 17.556], [4.221, 6.535, 15.916], [5.475, 8.938, 19.007], [2.092, 2.539, 22.78], [2.201, 8.914, 12.614], [4.708, 9.812, 15.096], [8.766, 3.015, 15.233], [7.326, 5.414, 13.752], [4.803, 3.27, 15.718], [0.481, 5.404, 16.01], [4.945, 2.077, 12.988], [5.946, 7.253, 18.075], [9.032, 4.696, 17.566], [2.296, 8.447, 15.562], [3.793, 7.715, 19.298], [2.513, 7.031, 13.741], [7.468, 0.912, 16.856], [3.692, 5.915, 14.351], [0.255, 2.454, 18.923]]}, "run_times": ["melt and quench of 2 cells with the learned potential PET-MAD, 64 runs (159 atoms): 2,038 to 5,096 s each on 4 vCPUs (AMD EPYC, Intel Xeon).", "r²SCAN relaxation, 122 runs (159 atoms): 91 to 1,051 s each on 16 vCPUs (AMD EPYC, Intel Xeon).", "HSE06 single point, 4 runs (159 atoms): 439 to 852 s each on 16 vCPUs (AMD EPYC, Intel Xeon)."]}